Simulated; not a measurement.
{"formula": "NaVN2", "space_group": "I-42d", "property": "relaxed structure and formation energy", "method": {"name": "r²SCAN", "program": "dft", "known_error": "On compounds other than oxides and halides in our tests, it missed measured formation enthalpies by 0.06 eV per atom and volumes by 1.6% on average. Its competing phases and elements may have used any of our builds. Put on one zero, their energies agreed within 0.13 meV per atom in nine of ten, but about one magnetic run in fifty ended in another state."}, "notes": ["A learned potential took the relaxation's first steps, and DFT finished it. No distortion of lower symmetry was looked for, except any that an order of spins or orbitals brings, so the crystal may be unstable against one.", "The hull is built from a list of measured and predicted phases of these elements, in the same method. Most of those were relaxed by a learned potential and then loosely by DFT, which in a few left the potential's cell as it was.", "In our tests the cohesive energies of 22 transition metals missed by 0.4 eV per atom on average, and a compound carries its elements' errors in proportion.", "The formation energy is relative to bcc Na, bcc V and N₂ molecules.", "The gap in r²SCAN is typically 20 to 30% too narrow, by our tests."], "values": {"formation_energy_eV_per_atom": -0.904, "energy_above_hull_meV_per_atom": 11, "cohesive_energy_eV_per_atom": 4.74, "band_gap_eV": 1.75, "gap_is_direct": false, "least_direct_gap_eV": 1.85, "density_g_per_cm3": 3.15, "volume_Å3_per_atom": 13.44, "magnetic_order": "none", "dimensions_of_bonding": 3, "is_polar": false, "nearest_neighbours_Å": {"V–N": 1.8, "Na–N": 2.46}, "neighbours": {"Na": "4 N at 2.46 Å [NaN₄, with angles of 100 and 131°]", "V": "4 N at 1.80 Å, 4 Na at 3.28 Å and 4 V at 3.28 Å [VN₄ tetrahedron]", "N": "2 V at 1.80 Å (132° apart) and 2 Na at 2.46 Å"}, "shortest_distances_of_other_pairs_Å": {"Na–Na": 3.28}, "lowest_mixture_of_other_formulas": [{"formula": "Na3V2N4", "space_group": "C2/c", "share_of_atoms": 0.75, "formation_energy_eV_per_atom": -0.833, "structure_is_from": "Alexandria"}, {"formula": "VN", "space_group": "P-6m2", "share_of_atoms": 0.167, "formation_energy_eV_per_atom": -1.355, "structure_is_from": "the Materials Project"}, {"formula": "N2", "space_group": "Pa-3", "share_of_atoms": 0.083, "formation_energy_eV_per_atom": -0.016, "structure_is_from": "the Materials Project"}], "energy_above_that_mixture_meV_per_atom": -52}, "structure": {"cell": {"a": 5.138, "c": 8.147}, "sites": [["Na", "4a", 0, 0, 0], ["V", "4b", 0, 0, 0.5], ["N", "8d", 0.3568, 0.25, 0.125]], "relaxed_in": "r²SCAN", "before_relaxation": {"source": "a calculated one from the Alexandria database", "space_group": "I-42d", "cell": {"a": 5.176, "c": 8.307}, "sites": [["Na", "4a", 0, 0, 0], ["V", "4b", 0, 0, 0.5], ["N", "8d", 0.3583, 0.25, 0.125]]}}, "notes_on_the_results": {"notes": ["Through its 4 N, Na shares corners with 4 Na (Na–N–Na 84°) and 8 V. Through its 4 N, V shares corners with 8 Na and 4 V (V–N–V 132°).", "The crystal lies 11 meV per atom above another structure of this formula, one from our own calculations in space group Pna2_1. That structure has a formation energy of −0.915 eV per atom and 13.5 Å³ per atom, and is listed with 16 atoms in its primitive cell. On its own mesh of k-points, that structure's gap is 1.4 eV in r²SCAN.", "The relaxed crystal is itself among the listed phases, one built by analogy.", "No moments survive from a start with parallel spins.", "The band gap is indirect, from Γ to a point near k = (0, 0, 0.5). The least direct gap lies at a point near k = (0, 0, 0.48). Here k is in the reciprocal axes of the conventional cell."]}, "run_times": {"relaxation_and_ground_state": ["The learned potential PET-OMat, first guess at the structure, which DFT may not use (8 atoms): 11 s on 4 vCPUs (Intel Xeon).", "r²SCAN single point, 2 runs (8 atoms): 5 s (5×5×5 k-mesh, spin-polarised) and 7 s (400 k-points) on 4 vCPUs (AMD EPYC).", "r²SCAN relaxation (8 atoms, 5×5×5 k-mesh, 5 steps): 5 s on 4 vCPUs (AMD EPYC).", "r²SCAN single point with band energies, 2 runs (8 atoms, 5×5×5 k-mesh): 4 s (bands at 59 k-points) and 5 s (bands at 10 k-points) on 4 vCPUs (AMD EPYC).", "Together these used 2.5 vCPU-minutes."]}}